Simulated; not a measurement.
{"series": "Capture at the levels of Ti_Hf in polar orthorhombic HfO₂", "what_changes": "the charge", "about": "These values are gathered from the members' own records, and the series may have further members that aren't given here. A pair of members is compared in the methods that have both. The methods disagree on it if two put it in opposite orders, each by more than any stated margin, and it's otherwise too close to tell if one is within that margin. Signs are counted likewise. A percentage is null where the mean size is within the margin. Agreement between methods doesn't show that they're right.", "quantities": [{"quantity": "the level above the valence band, in eV", "methods_and_checks": ["DFT, in supercells of 120 to 224 sites, with the screened hybrid HSE06, r²SCAN with 1/ε∞ of exact exchange (DD-r²SCAN), the middle-range hybrid HISS and plain r²SCAN. Each has its own band edges and its own curves, along the line between the two charges' minima. A small v is a vacancy. HSE06's levels passed their lab check, missing 55 measured ones, mostly in Si, Ge and GaN, by 0.13 eV on average (10% of the gap), while HISS's and r²SCAN's failed it. HSE06's differences within a host missed by 0.14 eV, nearly their own mean size, its only three in oxides were about 0.4 eV too shallow, and no gate oxide or silicon nitride was checked."], "members": [{"member": "(+2/+1)", "note": "Its own record has further notes. It's outside the gap in r²SCAN. The search for starts, in HSE06 or r²SCAN, met a state well under its own lowest Ti_Hf(+2), at this charge or another, in which the host had rearranged further or another defect had formed. That state wasn't taken as a start. The search for starts, in HSE06 or r²SCAN, met a state well under its own lowest Ti_Hf(+1), at this charge or another, in which the host had rearranged further or another defect had formed. That state wasn't taken as a start.", "HSE06": 0.43, "DD-r²SCAN": 0.86, "HISS": 0.93, "r²SCAN": -0.24}, {"member": "(+1/0)", "note": "Its own record has further notes. It's outside the gap in r²SCAN. The search for starts, in HSE06 or r²SCAN, met a state well under its own lowest Ti_Hf(+1), at this charge or another, in which the host had rearranged further or another defect had formed. That state wasn't taken as a start.", "HSE06": 0.51, "DD-r²SCAN": 0.92, "HISS": 0.98}, {"member": "(0/-1)", "HSE06": 3.72, "DD-r²SCAN": 4.01, "HISS": 3.9, "r²SCAN": 3.29}, {"member": "(-1/-2)", "HSE06": 5.21, "DD-r²SCAN": 5.51, "HISS": 5.76, "r²SCAN": 4.36}]}, {"quantity": "the mean of the two charges' relaxation energies, in eV", "methods_and_checks": ["DFT, in supercells of 120 to 224 sites, with the screened hybrid HSE06, r²SCAN with 1/ε∞ of exact exchange (DD-r²SCAN), the middle-range hybrid HISS and plain r²SCAN. Each has its own band edges and its own curves, along the line between the two charges' minima. A small v is a vacancy. These missed their lab check: 20 in HSE06, mostly in GaN, were too large by 0.17 eV on average (53% of their mean), as an offset and not a factor, though changes within a host were good to 28%."], "members": [{"member": "(+2/+1)", "note": "Its own record has further notes. HSE06's, DD-r²SCAN's and r²SCAN's rest on an extended curve.", "HSE06": 1.21, "DD-r²SCAN": 1.34, "HISS": 1.46, "r²SCAN": 0.86}, {"member": "(+1/0)", "note": "Its own record has further notes. HSE06's, DD-r²SCAN's and r²SCAN's rest on an extended curve.", "HSE06": 1.3, "DD-r²SCAN": 1.31, "HISS": 1.42}, {"member": "(0/-1)", "HSE06": 1.09, "DD-r²SCAN": 1.13, "HISS": 1.21, "r²SCAN": 0.94}, {"member": "(-1/-2)", "HSE06": 0.93, "DD-r²SCAN": 0.98, "HISS": 1.06, "r²SCAN": 0.74}]}, {"quantity": "the classical barrier to capturing an electron, in eV, where the level is in the gap and the curves give one under 2.5", "methods_and_checks": ["DFT, in supercells of 120 to 224 sites, with the screened hybrid HSE06, r²SCAN with 1/ε∞ of exact exchange (DD-r²SCAN), the middle-range hybrid HISS and plain r²SCAN. Each has its own band edges and its own curves, along the line between the two charges' minima. A small v is a vacancy. These missed their lab check: half of 16 in HSE06 were 0.12 to 2.3 eV where the measured activation energy is under 0.09, so a high one doesn't show that the real capture is slow."], "members": [{"member": "(+2/+1)", "note": "Its own record has further notes. HSE06's is over 2.5."}, {"member": "(+1/0)", "note": "Its own record has further notes."}, {"member": "(0/-1)"}, {"member": "(-1/-2)", "HSE06": 0.0, "DD-r²SCAN": 0.05, "HISS": 0.01, "r²SCAN": 0.01}]}, {"quantity": "the classical barrier to capturing a hole, in eV, where the level is in the gap and the curves give one under 2.5", "methods_and_checks": ["DFT, in supercells of 120 to 224 sites, with the screened hybrid HSE06, r²SCAN with 1/ε∞ of exact exchange (DD-r²SCAN), the middle-range hybrid HISS and plain r²SCAN. Each has its own band edges and its own curves, along the line between the two charges' minima. A small v is a vacancy. These missed their lab check: half of 16 in HSE06 were 0.12 to 2.3 eV where the measured activation energy is under 0.09, so a high one doesn't show that the real capture is slow."], "members": [{"member": "(+2/+1)", "note": "Its own record has further notes. DD-r²SCAN's rests on an extended curve.", "DD-r²SCAN": 0.04, "HISS": 0.05}, {"member": "(+1/0)", "note": "Its own record has further notes. HSE06's and DD-r²SCAN's rest on an extended curve.", "DD-r²SCAN": 0.02, "HISS": 0.03}, {"member": "(0/-1)"}, {"member": "(-1/-2)", "note": "HSE06's is over 2.5."}]}]}